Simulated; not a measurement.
{"series": "decomposition of an adsorbed fragment, as the face changes (reaction: CH₃* → CH₂* + H*; crystal: diamond; cover of the other sites: H; other atom's group: nothing)", "what_changes": "the face", "about": "These values are gathered from the members' own records, and the series may have further members that aren't given here. A pair of members is compared in the methods that have both. The methods disagree on it if two put it in opposite orders, each by more than any stated margin, and it's otherwise too close to tell if one is within that margin. Signs are counted likewise. A percentage is null where the mean size is within the margin. Agreement between methods doesn't show that they're right.", "quantities": [{"quantity": "the barrier from the lowest earlier minimum on the surface to the saddle, in eV", "methods_and_checks": ["Plane-wave PAW DFT on slabs in VASP 6.6.1, with no zero-point terms. A learned potential proposed the structures, r²SCAN+rVV10 converged them, and any other method is a single point on those. This sort of step missed our check against measurements. Against a barrier that we estimated from the measured lifetime of SiH₃ on Si(001) and an assumed prefactor, with zero-point terms added and the lowest of our mechanisms, r²SCAN+rVV10 was 0.34 eV too low (36% of its size). On the same structures the error was 0.34 eV (37%) in HSE06-D3(BJ), 0.53 eV (56%) in rev-vdW-DF2, 0.40 eV (43%) in RPBE. These checks, and any counts of repeated searches, are from calculations in our DFT code, another code. On our DFT code's structures for 81 cases, VASP's barriers and energies differed from that code's by a mean 0.016 eV in r²SCAN+rVV10 (1.4% of their mean size), by 0.009 eV or less in HSE06-D3(BJ) and RPBE (under 1%), and by 0.031 eV in rev-vdW-DF2 (3%). In the 38 quickest of 64 cases that were repeated whole, r²SCAN+rVV10's values differed by a median 0.013 eV (1%). But three of those searches ended with another path or site, and had values up to fourfold, or 1.5 eV, apart. RPBE has no dispersion term, so can put a state that dispersion binds, as it does a large adsorbed molecule, far too high. The methods' agreement is therefore also counted without it. A value “on a cluster” is a hybrid's on the slab, corrected to the named method on a cluster that is cut from it, and so isn't independent of that hybrid's."], "members": [{"member": "(110), at two bonded surface atoms (C–CH₃ and bare C)", "r²SCAN+rVV10": 1.7, "CCSD(T) on a cluster": 1.75, "HSE06-D3(BJ)": 1.71, "rev-vdW-DF2": 1.56, "RPBE": 1.65, "ωB97M-V on a cluster": 1.77}, {"member": "(111), at two neighbouring top atoms (C–CH₃ and bare C)", "r²SCAN+rVV10": 1.22, "CCSD(T) on a cluster": 1.32, "HSE06-D3(BJ)": 1.26, "rev-vdW-DF2": 1.09, "RPBE": 1.16, "ωB97M-V on a cluster": 1.35}], "agreement": {"margin": 0.03, "all methods but CCSD(T) on a cluster and RPBE and ωB97M-V on a cluster": {"on_each_member's_sign": {"agree": 2, "disagree": 0}, "on_each_pair's_order": {"agree": 1, "disagree": 0}}, "all methods": {"on_each_member's_sign": {"agree": 2, "disagree": 0}, "on_each_pair's_order": {"agree": 1, "disagree": 0}}, "HSE06-D3(BJ) against r²SCAN+rVV10": {"on_each_member's_sign": {"agree": 2, "disagree": 0}, "on_each_pair's_order": {"agree": 1, "disagree": 0}, "mean_difference": 0.025, "mean_absolute_difference_as_percent_of_the_mean_size": 1.7, "mean_absolute_difference_in_changes_between_members_as_percent_of_their_mean_size": 6.3}, "rev-vdW-DF2 against r²SCAN+rVV10": {"on_each_member's_sign": {"agree": 2, "disagree": 0}, "on_each_pair's_order": {"agree": 1, "disagree": 0}, "mean_difference": -0.135, "mean_absolute_difference_as_percent_of_the_mean_size": 9.2, "mean_absolute_difference_in_changes_between_members_as_percent_of_their_mean_size": 2.1}, "CCSD(T) on a cluster against r²SCAN+rVV10": {"on_each_member's_sign": {"agree": 2, "disagree": 0}, "on_each_pair's_order": {"agree": 1, "disagree": 0}, "mean_difference": 0.075, "mean_absolute_difference_as_percent_of_the_mean_size": 5.1, "mean_absolute_difference_in_changes_between_members_as_percent_of_their_mean_size": 10.4}, "RPBE against r²SCAN+rVV10": {"on_each_member's_sign": {"agree": 2, "disagree": 0}, "on_each_pair's_order": {"agree": 1, "disagree": 0}, "mean_difference": -0.055, "mean_absolute_difference_as_percent_of_the_mean_size": 3.8, "mean_absolute_difference_in_changes_between_members_as_percent_of_their_mean_size": 2.1}, "ωB97M-V on a cluster against r²SCAN+rVV10": {"on_each_member's_sign": {"agree": 2, "disagree": 0}, "on_each_pair's_order": {"agree": 1, "disagree": 0}, "mean_difference": 0.1, "mean_absolute_difference_as_percent_of_the_mean_size": 6.8, "mean_absolute_difference_in_changes_between_members_as_percent_of_their_mean_size": 12.5}}}, {"quantity": "the largest rise on the whole way from the reactants to the products, any desorption included, in eV", "methods_and_checks": ["Plane-wave PAW DFT on slabs in VASP 6.6.1, with no zero-point terms. A learned potential proposed the structures, r²SCAN+rVV10 converged them, and any other method is a single point on those. This sort of step missed our check against measurements. Against a barrier that we estimated from the measured lifetime of SiH₃ on Si(001) and an assumed prefactor, with zero-point terms added and the lowest of our mechanisms, r²SCAN+rVV10 was 0.34 eV too low (36% of its size). On the same structures the error was 0.34 eV (37%) in HSE06-D3(BJ), 0.53 eV (56%) in rev-vdW-DF2, 0.40 eV (43%) in RPBE. These checks, and any counts of repeated searches, are from calculations in our DFT code, another code. On our DFT code's structures for 81 cases, VASP's barriers and energies differed from that code's by a mean 0.016 eV in r²SCAN+rVV10 (1.4% of their mean size), by 0.009 eV or less in HSE06-D3(BJ) and RPBE (under 1%), and by 0.031 eV in rev-vdW-DF2 (3%). In the 38 quickest of 64 cases that were repeated whole, r²SCAN+rVV10's values differed by a median 0.013 eV (1%). But three of those searches ended with another path or site, and had values up to fourfold, or 1.5 eV, apart. RPBE has no dispersion term, so can put a state that dispersion binds, as it does a large adsorbed molecule, far too high. The methods' agreement is therefore also counted without it. A value “on a cluster” is a hybrid's on the slab, corrected to the named method on a cluster that is cut from it, and so isn't independent of that hybrid's."], "members": [{"member": "(110), at two bonded surface atoms (C–CH₃ and bare C)", "r²SCAN+rVV10": 1.7, "CCSD(T) on a cluster": 1.75, "HSE06-D3(BJ)": 1.71, "rev-vdW-DF2": 1.56, "RPBE": 1.65, "ωB97M-V on a cluster": 1.77}, {"member": "(111), at two neighbouring top atoms (C–CH₃ and bare C)", "r²SCAN+rVV10": 1.22, "CCSD(T) on a cluster": 1.32, "HSE06-D3(BJ)": 1.26, "rev-vdW-DF2": 1.09, "RPBE": 1.16, "ωB97M-V on a cluster": 1.35}], "agreement": {"margin": 0.03, "all methods but CCSD(T) on a cluster and RPBE and ωB97M-V on a cluster": {"on_each_member's_sign": {"agree": 2, "disagree": 0}, "on_each_pair's_order": {"agree": 1, "disagree": 0}}, "all methods": {"on_each_member's_sign": {"agree": 2, "disagree": 0}, "on_each_pair's_order": {"agree": 1, "disagree": 0}}, "HSE06-D3(BJ) against r²SCAN+rVV10": {"on_each_member's_sign": {"agree": 2, "disagree": 0}, "on_each_pair's_order": {"agree": 1, "disagree": 0}, "mean_difference": 0.025, "mean_absolute_difference_as_percent_of_the_mean_size": 1.7, "mean_absolute_difference_in_changes_between_members_as_percent_of_their_mean_size": 6.3}, "rev-vdW-DF2 against r²SCAN+rVV10": {"on_each_member's_sign": {"agree": 2, "disagree": 0}, "on_each_pair's_order": {"agree": 1, "disagree": 0}, "mean_difference": -0.135, "mean_absolute_difference_as_percent_of_the_mean_size": 9.2, "mean_absolute_difference_in_changes_between_members_as_percent_of_their_mean_size": 2.1}, "CCSD(T) on a cluster against r²SCAN+rVV10": {"on_each_member's_sign": {"agree": 2, "disagree": 0}, "on_each_pair's_order": {"agree": 1, "disagree": 0}, "mean_difference": 0.075, "mean_absolute_difference_as_percent_of_the_mean_size": 5.1, "mean_absolute_difference_in_changes_between_members_as_percent_of_their_mean_size": 10.4}, "RPBE against r²SCAN+rVV10": {"on_each_member's_sign": {"agree": 2, "disagree": 0}, "on_each_pair's_order": {"agree": 1, "disagree": 0}, "mean_difference": -0.055, "mean_absolute_difference_as_percent_of_the_mean_size": 3.8, "mean_absolute_difference_in_changes_between_members_as_percent_of_their_mean_size": 2.1}, "ωB97M-V on a cluster against r²SCAN+rVV10": {"on_each_member's_sign": {"agree": 2, "disagree": 0}, "on_each_pair's_order": {"agree": 1, "disagree": 0}, "mean_difference": 0.1, "mean_absolute_difference_as_percent_of_the_mean_size": 6.8, "mean_absolute_difference_in_changes_between_members_as_percent_of_their_mean_size": 12.5}}}, {"quantity": "the reaction energy, in eV", "methods_and_checks": ["Plane-wave PAW DFT on slabs in VASP 6.6.1, with no zero-point terms. A learned potential proposed the structures, r²SCAN+rVV10 converged them, and any other method is a single point on those. This sort of step missed our check against measurements. Against a barrier that we estimated from the measured lifetime of SiH₃ on Si(001) and an assumed prefactor, with zero-point terms added and the lowest of our mechanisms, r²SCAN+rVV10 was 0.34 eV too low (36% of its size). On the same structures the error was 0.34 eV (37%) in HSE06-D3(BJ), 0.53 eV (56%) in rev-vdW-DF2, 0.40 eV (43%) in RPBE. These checks, and any counts of repeated searches, are from calculations in our DFT code, another code. On our DFT code's structures for 81 cases, VASP's barriers and energies differed from that code's by a mean 0.016 eV in r²SCAN+rVV10 (1.4% of their mean size), by 0.009 eV or less in HSE06-D3(BJ) and RPBE (under 1%), and by 0.031 eV in rev-vdW-DF2 (3%). In the 38 quickest of 64 cases that were repeated whole, r²SCAN+rVV10's values differed by a median 0.013 eV (1%). But three of those searches ended with another path or site, and had values up to fourfold, or 1.5 eV, apart. RPBE has no dispersion term, so can put a state that dispersion binds, as it does a large adsorbed molecule, far too high. The methods' agreement is therefore also counted without it. A value “on a cluster” is a hybrid's on the slab, corrected to the named method on a cluster that is cut from it, and so isn't independent of that hybrid's."], "members": [{"member": "(110), at two bonded surface atoms (C–CH₃ and bare C)", "r²SCAN+rVV10": -0.01, "CCSD(T) on a cluster": -0.1, "HSE06-D3(BJ)": -0.02, "rev-vdW-DF2": 0.0, "RPBE": 0.09, "ωB97M-V on a cluster": -0.07}, {"member": "(111), at two neighbouring top atoms (C–CH₃ and bare C)", "r²SCAN+rVV10": 0.04, "CCSD(T) on a cluster": -0.04, "HSE06-D3(BJ)": 0.04, "rev-vdW-DF2": 0.07, "RPBE": 0.11, "ωB97M-V on a cluster": -0.01}], "agreement": {"margin": 0.03, "all methods but CCSD(T) on a cluster and RPBE and ωB97M-V on a cluster": {"on_each_member's_sign": {"agree": 1, "disagree": 0, "too_close_to_tell": 1}, "on_each_pair's_order": {"agree": 1, "disagree": 0}}, "all methods": {"on_each_member's_sign": {"agree": 0, "disagree": 2}, "on_each_pair's_order": {"agree": 0, "disagree": 0, "too_close_to_tell": 1}}, "HSE06-D3(BJ) against r²SCAN+rVV10": {"on_each_member's_sign": {"agree": 1, "disagree": 0, "too_close_to_tell": 1}, "on_each_pair's_order": {"agree": 1, "disagree": 0}, "mean_difference": -0.005, "mean_absolute_difference_as_percent_of_the_mean_size": null, "mean_absolute_difference_in_changes_between_members_as_percent_of_their_mean_size": 20.0}, "rev-vdW-DF2 against r²SCAN+rVV10": {"on_each_member's_sign": {"agree": 1, "disagree": 0, "too_close_to_tell": 1}, "on_each_pair's_order": {"agree": 1, "disagree": 0}, "mean_difference": 0.02, "mean_absolute_difference_as_percent_of_the_mean_size": null, "mean_absolute_difference_in_changes_between_members_as_percent_of_their_mean_size": 40.0}, "CCSD(T) on a cluster against r²SCAN+rVV10": {"on_each_member's_sign": {"agree": 0, "disagree": 1, "too_close_to_tell": 1}, "on_each_pair's_order": {"agree": 1, "disagree": 0}, "mean_difference": -0.085, "mean_absolute_difference_as_percent_of_the_mean_size": null, "mean_absolute_difference_in_changes_between_members_as_percent_of_their_mean_size": 20.0}, "RPBE against r²SCAN+rVV10": {"on_each_member's_sign": {"agree": 1, "disagree": 0, "too_close_to_tell": 1}, "on_each_pair's_order": {"agree": 0, "disagree": 0, "too_close_to_tell": 1}, "mean_difference": 0.085, "mean_absolute_difference_as_percent_of_the_mean_size": null, "mean_absolute_difference_in_changes_between_members_as_percent_of_their_mean_size": 60.0}, "ωB97M-V on a cluster against r²SCAN+rVV10": {"on_each_member's_sign": {"agree": 0, "disagree": 0, "too_close_to_tell": 2}, "on_each_pair's_order": {"agree": 1, "disagree": 0}, "mean_difference": -0.055, "mean_absolute_difference_as_percent_of_the_mean_size": null, "mean_absolute_difference_in_changes_between_members_as_percent_of_their_mean_size": 20.0}}}]}